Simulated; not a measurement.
{"step": "cyclo[CH(O)CHCHCHCH]* → (Cp)* + O*", "abbreviations": {"Cp": "cyclopentadienyl, C5H5"}, "face": "Ir(100)", "about": "Part of a network of reactions for the thermal atomic layer deposition of Ir on itself. The slab was cut from the crystal at rev-vdW-DF2's lattice (a = 3.859 Å), and is 7.7 Å thick, with its lowest 60% of atoms held. In rev-vdW-DF2 its surface energy is 22% above that of the lowest face that was tried, (111). In rev-vdW-DF2's tests of this slab with Cl, CO and an adatom, a finer k-mesh than the energies' moved an energy of adsorption by up to 0.009 eV (0.5%), a wider cell (where the site was the same) by 0.02 eV (0.9%), and more held layers by 0.06 eV (3.3%), where the percentages are of those energies' mean size. This face is as it was cut. A real clean Ir(100) takes on a denser, nearly hexagonal top layer, which many adsorbates undo, and which wasn't calculated.", "method": "Plane-wave PAW DFT in our DFT code. rev-vdW-DF2 made the structures and vibrations, from starts that learned potentials proposed, and r²SCAN+rVV10, optB88-vdW and RPBE are single points on those structures. optB88-vdW is close kin to rev-vdW-DF2, so their agreement shows little, and RPBE has no dispersion, so it binds large fragments too weakly. A star marks what is adsorbed. Each fragment is alone in its cell on a clean face, where a film that grows is crowded and rough. Energies are electronic, with no zero-point energy unless they say so. The slab is Ir80, with its lowest 48 atoms held, in a cell of 1.19 nm² by 25 Å, with a dipole correction. Its k-mesh is 2×2 shifted for structures and 3×3 shifted for energies, which are extrapolated from a Gaussian smearing of 0.2 eV. Each energy had a search for lower electronic states. rev-vdW-DF2's also tested for a magnet, and the other methods have spin only where it found one. Wavenumbers are with the slab held still, so by the reduced mass the stretch of a bond to one of its atoms is too low, by up to about half where that atom is much the lighter. Reactants and products are each at their lowest found, and apart, from runs that aren't among those timed here. Atoms count as bonded within 1.22 times the sum of their covalent radii plus 0.1 Å, and hollows of different stacking aren't told apart.", "search": "The learned potential PET-MAD began 18 scans and 40 guesses with the bonds half made, and refined the lowest, which it also tried at 24 other places. Another learned potential climbed from 32 copies of the lowest tops. DFT tried 3 of the lowest paths, and a lower one may exist. Moves between sites and conformers are taken to be faster than the step. One calculator jumped between all these structures, which is the likely cause of any warning on its trajectory's energy.", "known_errors": ["Against 15 barriers of small molecules on Ru, Rh, Ir and NiAl, derived from measurements (three are those of functionals that match molecular beams, one of them RPBE), the mean absolute error was 0.41 eV (46% of the mean size) in rev-vdW-DF2, 0.50 (55%) in r²SCAN+rVV10, 0.35 (39%) in optB88-vdW and 0.16 (18%) in RPBE. On average rev-vdW-DF2 put the 7 from the gas 0.56 eV (77%) too low, the 5 splittings on the surface 0.29 eV (31%) too low and the 3 recombinations 0.28 eV (22%) too high. In rev-vdW-DF2, 29 differences between them of over 0.2 eV (0.87 on average) were 58% off, and 86% had the right sign. So rev-vdW-DF2 missed our pass mark (0.2 eV and 25%, with differences under 50% off and 85% right in sign). RPBE met it. Trends between faces are barely tested. No measured case had a halogen, a precursor or a large ligand, or was on Mo or a silicide.", "A random 162 steps were searched again on PET-MAD alone, about three times as hard and from another seed. In rev-vdW-DF2 its top was over 0.1 eV lower (about 14% of a typical barrier) in 24, and that much higher in 11. Only 10 of the lower ones were converged saddles that lead to the products, and those were at most 0.5 eV lower.", "As a test of the program alone, VASP made r²SCAN+rVV10 single points on the same structures for 1099 steps of smaller fragments without spin. Its barriers differed from our DFT code's by a mean 0.004 eV (0.6% of their mean size), and by at most 0.03."], "outcome": "The top is a saddle that was converged on DFT's forces, with a negative curvature along its mode. DFT relaxations from its two sides gave the structures before and after it. Those could stop at 0.05 eV/Å, so either may be a shelf and no true minimum.", "top_above_the_reactants_eV": {"rev-vdW-DF2": 0.61, "r²SCAN+rVV10": 0.76, "optB88-vdW": 0.6, "RPBE": 0.65, "range": "0.16 eV, 24% of their mean size (0.16 eV without RPBE)"}, "reaction_energy_eV": {"rev-vdW-DF2": -0.77, "r²SCAN+rVV10": -0.75, "optB88-vdW": -0.76, "RPBE": -0.81, "range": "0.06 eV, 8% of their mean size (0.02 eV without RPBE)", "signs": "agree"}, "rates": {"about": "By transition-state theory, at kT/h over the highest in free energy of the top and the two sides, with no tunnelling, diffusion or count of equivalent paths. Where two fragments meet, a constant is per site, and is to be multiplied by both coverages. The adsorbate's atoms vibrate harmonically on a rigid slab, with imaginary modes and those under 50 cm⁻¹ raised to that, which understates the entropy of what is loosely bound.", "°C": [200, 300, 400], "forward": {"rev-vdW-DF2_zero_point_change_to_the_top_eV": -0.09, "rev-vdW-DF2_prefactor_over_the_top_at_300_°C_per_s": "9.6e+12", "log10_rate_constant_per_s": {"rev-vdW-DF2": [7.4, 8.5, 9.2], "r²SCAN+rVV10": [5.8, 7.1, 8.1], "optB88-vdW": [7.5, 8.5, 9.2], "RPBE": [7.0, 8.1, 8.9], "range": [1.7, 1.4, 1.1], "range_without_RPBE": [1.7, 1.4, 1.1]}}, "backward": {"rev-vdW-DF2_zero_point_change_to_the_top_eV": -0.02, "rev-vdW-DF2_prefactor_over_the_top_at_300_°C_per_s": "1.5e+12", "log10_rate_constant_per_s": {"rev-vdW-DF2": [-2.2, 0.3, 2.1], "r²SCAN+rVV10": [-3.7, -0.9, 1.0], "optB88-vdW": [-2.2, 0.3, 2.1], "RPBE": [-3.1, -0.4, 1.5], "range": [1.5, 1.2, 1.1], "range_without_RPBE": [1.5, 1.2, 1.1]}}}, "in_rev-vdW-DF2": {"apart": {"cyclo[CH(O)CHCHCHCH]*": "O to 2 Ir; C to 1 Ir (×4)", "(Cp)*": "C to 1 Ir (×5)", "O*": "O to 2 Ir"}, "along_the_path": {"before": {"eV_against_the_top_on_the_structures_mesh": -0.61, "parting_O1–C2_Å": 1.45, "bonded": "O to 2 Ir; C to 1 Ir (×4)"}, "top": {"eV_against_the_top_on_the_structures_mesh": 0.0, "parting_O1–C2_Å": 1.92, "bonded": "O to 2 Ir; C to 1 Ir (×4)"}, "after": {"eV_against_the_top_on_the_structures_mesh": -1.45, "parting_O1–C2_Å": 2.95, "bonded": "O to 2 Ir; C to 2 Ir; C to 1 Ir (×4)"}}, "at_the_top": {"bonds_to_the_slab_Å": {"O1–Ir(s)": [2.04, 2.04], "C4–Ir(s)": [2.11], "C6–Ir(s)": [2.21], "C8–Ir(s)": [2.21], "C10–Ir(s)": [2.11]}, "own_bonds_Å": {"C2–C4": 1.48, "C4–C6": 1.52, "C6–C8": 1.5, "C2–C10": 1.48, "C8–C10": 1.52}, "bader_charge_e": -0.74, "bader_charges_e": {"O1": -0.77, "C2": 0.13, "C4": -0.1, "C6": -0.1, "C8": -0.1, "C10": -0.1}, "work_function_eV": {"clean": 5.81, "with_it": 4.94}, "d_band_centre_of_the_bonded_atoms_when_clean_eV": -2.02, "largest_move_of_a_slab_atom_Å": 0.11, "wavenumbers_cm-1": "376i 149 166 196 359 374 393 420 466 574 614 696 700 812 828 885 901 902 930 953 1007 1019 1053 1178 1178 1212 1284 1287 2973 2985 3024 3044 3048", "structure_Å": "O1 0.00 0.00 1.51; C2 0.00 -1.70 2.40; H3 0.00 -1.10 3.31; C4 -1.19 -2.52 2.06; H5 -2.12 -2.31 2.59; C6 -0.75 -3.97 1.96; H7 -1.24 -4.66 2.67; C8 0.75 -3.97 1.96; H9 1.24 -4.66 2.66; C10 1.19 -2.52 2.06; H11 2.12 -2.31 2.59; Ir(s) -1.41 0.44 0.10; Ir(s) 1.41 0.44 0.10; Ir(s) -1.43 -2.28 -0.02; Ir(s) -1.35 -4.95 0.07; Ir(s) 1.35 -4.95 0.07; Ir(s) 1.43 -2.28 -0.02"}}, "run_times": ["a search for a fragment's poses with the learned potential PET-MAD (91 atoms): 694 s on 16 vCPUs (Intel Xeon).", "a search for a step's saddles with the learned potential PET-MAD (91 atoms): 1,231 s on 16 vCPUs (Intel Xeon).", "rev-vdW-DF2 search for a saddle and its ends in our DFT code, with the learned potential PET-MAD choosing the steps (91 atoms): 831 s on 16 vCPUs (AMD EPYC).", "rev-vdW-DF2 relaxation of a slab in our DFT code (80 atoms): 58 s on 16 vCPUs (Intel Xeon).", "rev-vdW-DF2 single point on a slab in our DFT code, with a search for lower electronic states, 3 runs (80 to 91 atoms): 29 to 2,015 s each on 16 vCPUs (AMD EPYC, Intel Xeon).", "r²SCAN+rVV10 single point on a slab in our DFT code, with a search for lower electronic states, 2 runs (80 to 91 atoms): 193 to 274 s each on 16 vCPUs (AMD EPYC).", "optB88-vdW single point on a slab in our DFT code, with a search for lower electronic states, 2 runs (80 to 91 atoms): 49 to 77 s each on 16 vCPUs (AMD EPYC).", "RPBE single point on a slab in our DFT code, with a search for lower electronic states, 2 runs (80 to 91 atoms): 56 to 59 s each on 16 vCPUs (AMD EPYC).", "searches for saddles and their ends with a learned potential, and not DFT (91 atoms): 20 s on one shared H100.", "rev-vdW-DF2 force constants of an adsorbate by finite differences in our DFT code, 2 runs (91 atoms): 645 to 2,716 s each on 16 vCPUs (AMD EPYC, Intel Xeon)."]}